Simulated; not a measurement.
{"formula": "Cs2Cd3Te4", "space_group": "Ibam", "property": "relaxed structure and ground state", "method": {"name": "BEEF-vdW", "program": "VASP 6.6.1", "in_general": "The crystal is relaxed with density functional theory in VASP, a plane-wave PAW code, using BEEF-vdW, a nonlocal van der Waals functional that was trained on molecules, solids and surfaces, with spin. DFT starts from a learned potential's guess (PET-MAD or PET-OMat) where that lies near the starting structure, and from the starting structure too where the guess goes far. A few collinear magnetic orders are tried wherever a moment survives, and the relaxation keeps the starting symmetry unless such an order lowers it. All this is at 0 K, for perfectly ordered crystals, without zero-point energy, spin–orbit coupling or a Hubbard U. VASP gives the energies, forces and stresses, and our own optimiser moves the atoms and the cell, with the stress corrected for the finite cutoff.", "caveats": ["Spin–orbit coupling, which is left out, may narrow this gap. In our tests on 257 tellurides, pooled over methods from PBE and r²SCAN to hybrids and G₀W₀, it took 0.2 eV off the gap in the median, and up to 0.6."]}, "structure": {"cell": {"a": 6.952, "b": 13.527, "c": 15.979}, "sites": [["Cs", "8j", 0.2306, 0.3775, 0], ["Cd", "4a", 0, 0, 0.25], ["Cd", "8g", 0, 0.2741, 0.25], ["Te", "16k", 0.2231, 0.8683, 0.3569]], "relaxed_in": "BEEF-vdW", "starting_structure": "a measured one from the Crystallography Open Database", "before_relaxation": {"space_group": "Ibam", "cell": {"a": 6.667, "b": 13.01, "c": 15.39}, "sites": [["Cs", "8j", 0.2312, 0.378, 0], ["Cd", "4a", 0, 0, 0.25], ["Cd", "8g", 0, 0.2719, 0.25], ["Te", "16k", 0.2264, 0.8697, 0.3593]]}}, "values": {"volume_Å3_per_atom": 41.74, "density_g_per_cm3": 4.92, "formation_energy_eV_per_atom": -0.754, "band_gap_eV": 1.59, "least_direct_gap_eV": 1.59, "magnetic_order": "none"}, "measured": ["Measured at an unlisted temperature: a = 6.667 Å, b = 13.010 Å and c = 15.390 Å (Narducci and Ibers, Journal of Alloys and Compounds 306, 170, 2000; COD 1521662). The relaxed volume is 12.6% larger. In the measured cell, the relaxed fractional coordinates put every atom within 0.05 Å of its measured place."], "notes_on_the_results": {"notes": ["Relaxed Cs₂Cd₃Te₄: space group Ibam, 18 atoms in the primitive cell, 41.74 Å³ per atom, 4.92 g/cm³", "Neighbours: Cs has 8 Te at 4.04 to 4.21 Å [CsTe₈ cube]. Cd1 has 4 Te at 2.91 Å [CdTe₄ tetrahedron, angles 105 to 116°]. Cd2 has 4 Te (2 at 2.87 and 2 at 3.01 Å) and 2 Cd at 3.54 Å [CdTe₄ tetrahedron, angles 100 to 127°]. Te has 3 Cd (1 at 2.87, 1 at 2.91 and 1 at 3.01 Å) and 4 Cs at 4.04 to 4.21 Å.", "Formation energy: −0.754 eV per atom, from bcc Cs (space group Im-3m), hcp Cd (space group P6_3/mmc) and trigonal Te (space group P3_121).", "Magnetism: no moments survive from a start with parallel spins.", "Band gap (BEEF-vdW): 1.59 eV, direct, at Γ. Spin–orbit coupling, which is left out, may narrow this gap. In our tests on 257 tellurides, pooled over methods from PBE and r²SCAN to hybrids and G₀W₀, it took 0.2 eV off the gap in the median, and up to 0.6."]}, "run_times": {"this_calculation": ["VASP, BEEF-vdW single point (18 atoms, 16 k-points, spin-polarised, light settings): 2.1 min on 32 vCPUs (AMD EPYC).", "The learned potential PET-OMat, finite-difference Hessian to precondition DFT's relaxation, 2 runs (18 atoms): 8 to 9 s each on 4 vCPUs (Intel Xeon).", "VASP, BEEF-vdW relaxation, 2 runs (18 atoms): 4.4 min (45 k-points, 3 steps) and 7.3 min (16 k-points, 4 steps) on 32 vCPUs.", "VASP, BEEF-vdW single point with band energies (18 atoms, 24 k-points, bands at 52 k-points): 3.6 min on 32 vCPUs (Intel Xeon).", "Together these used 9.3 vCPU-hours."]}}